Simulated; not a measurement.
{"material": "Mo3Os", "space_group": "Pm-3n (223)", "method": "Plane-wave PAW DFT in our DFT code, on a perfect, fully ordered crystal, which may really be disordered, or stable only at another pressure or temperature. The main method, r²SCAN, relaxed it at 0 K within its space group, and searched its primitive cell for a lower electronic or magnetic state. Its Fermi surface is in r²SCAN, PBEsol, LAK (the meta-GGA of Lebeda, Aschebrock and Kümmel), HSE06 and r²SCAN with spin–orbit coupling, all from that structure and any moments, with no further search. Spin–orbit coupling is left out unless it's named. The interpolated bands were cut into sheets at a row of energies, for a thermal mean at 295 K, and Chambers's formula was summed over the electrons' semiclassical orbits on them, without magnetic breakdown. Except in any section on phonons, the scattering isn't calculated. Every state is assumed to have either the same mean free path λ or the same relaxation time, whose size then cancels from the weak-field Hall coefficient. In r²SCAN, PBEsol, LAK, HSE06 and r²SCAN with spin–orbit coupling the sheets are the program's coarser ones, since the run with the usual ones failed. The Hall tensors for assumed scattering in r²SCAN, PBEsol, LAK, HSE06 and r²SCAN with spin–orbit coupling, at 295 K, and any bands' parts of them, come instead from further runs, in which our own code summed the weak-field limit of Chambers's formula over the sheets' triangles, with no orbits. Those sheets were cut at the usual accuracy, though in PBEsol without the program's optional refinement.", "definitions": "The Hall tensor R is that of E = (R B) × J, and is negative for electrons. Its mean is a third of its trace. The Hall density is 1/|eR|, from that mean, and counts the carriers only for a single round pocket. ρλ is the resistivity times an equal path, and its mean is that of the mean conductivity. The Hall mobility is the size of the mean R over the mean resistivity, so in an anisotropic metal it mixes directions. It's left out where the anisotropy is extreme, or puts it above the mobility for every choice of axes. The ballistic conductance is per area of the named plane. x lies along a, y in the plane of a and b, and z at right angles to both.", "tests": "Our tests, as shares of a Hall tensor's largest component (or of 0.5e-10 m³/C, if that is more), for assumed scattering: in the main method, finer meshes and sheets moved about 4,000 metals' tensors at 0 K by a median 0.3%, about one in 100 by over 10%, and the worst by 56%. Our own sum over the triangles stands in for the orbits where the usual sheets failed, where ρλ differs over tenfold between directions, or where the tensors at 0 and 295 K lie very far apart. In PBEsol, VASP with BoltzTraP2 repeated 131 cells of up to 8 atoms within a median 2.5% for equal paths and 5% for equal times, though a tenth were over about 20% off, and the worst 73%. The finer settings moved the mean transverse magnetoresistance at 100 T nm by a median 0.3% of itself and up to 20%, where it's over 0.001%. HSE06's k-mesh is twice as coarse as the others', and neither it nor the phonons' meshes were tested.", "lab_check": "Our Hall coefficients missed their lab check, which was fixed beforehand for equal paths. In 15 nonmagnetic compounds at room temperature, two of them silicides and none an aluminide, the main method's differed from the measured ones by a median 59%, with one sign wrong, and 5 of 14 elements' signs were wrong too. For equal times the compounds' differed by 57%, with no sign wrong. With the phonons' own scattering they differed by 39%, with no sign wrong, in the 14 that gave a value. Most of the measurements are of films or were read off figures, and three doubtful ones were left out. Other studies of three of our worst misses, which we looked for only afterwards, differ from those used by up to tenfold and lie nearer to ours, so these figures may overstate our errors up to twofold.", "series": ["Crystals in Pm-3n with 6 Mo and 2 X in the primitive cell: Hall coefficients"], "doubts": ["Some of these results are doubtful; see the notes after them."], "with_the_phonons'_scattering": "Its phonons weren't calculated, so its stability is unchecked too.", "Hall_coefficient_at_295_K_for_assumed_scattering_1e-10_m3_C": {"r²SCAN": {"equal_mean_free_paths": 0.015, "equal_relaxation_times": -0.471}, "PBEsol": {"equal_mean_free_paths": -0.452, "equal_relaxation_times": -1.06}, "LAK": {"equal_mean_free_paths": 0.182, "equal_relaxation_times": 0.479}, "HSE06": {"equal_mean_free_paths": 0.275, "equal_relaxation_times": 0.892}, "r²SCAN with spin–orbit coupling": {"equal_mean_free_paths": -0.223, "equal_relaxation_times": -0.257}}, "its_mean_for_equal_paths": {"sign": "The methods disagree on its sign.", "range_across_methods_1e-10_m3_C": 0.727, "as_percent_of_their_mean_size": 320.0}, "from_that_mean": {"PBEsol": {"sign": "as of electrons", "Hall_density_1e22_per_cm3": 13.8, "Hall_density_per_atom": 2.12, "Hall_mobility_for_each_nm_of_path_cm2_V_s": 0.584}, "LAK": {"sign": "as of holes", "Hall_density_1e22_per_cm3": 34.3, "Hall_density_per_atom": 5.26, "Hall_mobility_for_each_nm_of_path_cm2_V_s": 0.215}, "HSE06": {"sign": "as of holes", "Hall_density_1e22_per_cm3": 22.7, "Hall_density_per_atom": 3.48, "Hall_mobility_for_each_nm_of_path_cm2_V_s": 0.316}, "r²SCAN with spin–orbit coupling": {"sign": "as of electrons", "Hall_density_1e22_per_cm3": 28.0, "Hall_density_per_atom": 4.3, "Hall_mobility_for_each_nm_of_path_cm2_V_s": 0.241}}, "by_band_in_r²SCAN_for_equal_paths": {"about": "The bands near the Fermi level, upwards in energy, but for those with next to no part. Two that a screw axis sticks together on a face of the zone count as one.", "bands": [{"percent_of_the_conductivity": 0.0, "part_of_the_mean_Hall_coefficient_1e-10_m3_C": 0.008}, {"percent_of_the_conductivity": 10.5, "part_of_the_mean_Hall_coefficient_1e-10_m3_C": 1.21}, {"percent_of_the_conductivity": 40.8, "part_of_the_mean_Hall_coefficient_1e-10_m3_C": 0.399}, {"percent_of_the_conductivity": 43.6, "part_of_the_mean_Hall_coefficient_1e-10_m3_C": -0.992}, {"percent_of_the_conductivity": 4.6, "part_of_the_mean_Hall_coefficient_1e-10_m3_C": -0.458}, {"percent_of_the_conductivity": 0.5, "part_of_the_mean_Hall_coefficient_1e-10_m3_C": -0.154}]}, "magnetoresistance": {"about": "The rise of the resistivity in a field, in % and to no finer than 0.001, for equal paths. It depends only on the field times the path. A mean is over fields and currents along x, y and z. These values have no lab check.", "transverse_mean": {"r²SCAN": {"100 T nm": 3.7, "1000 T nm": 79.0}, "PBEsol": {"100 T nm": 3.6, "1000 T nm": 78.0}, "LAK": {"100 T nm": 4.1, "1000 T nm": 83.0}, "HSE06": {"100 T nm": 4.5, "1000 T nm": 86.0}, "r²SCAN with spin–orbit coupling": {"100 T nm": 3.2, "1000 T nm": 78.0}}, "longitudinal_mean": {"r²SCAN": {"100 T nm": 1.4, "1000 T nm": 20.0}, "PBEsol": {"100 T nm": 1.3, "1000 T nm": 19.0}, "LAK": {"100 T nm": 1.4, "1000 T nm": 21.0}, "HSE06": {"100 T nm": 1.6, "1000 T nm": 22.0}, "r²SCAN with spin–orbit coupling": {"100 T nm": 0.94, "1000 T nm": 16.0}}}, "Fermi_surface": {"r²SCAN": {"rho_lambda_1e-16_ohm_m2": 8.15, "mean_speed_1e5_m_s": 4.34, "ballistic_conductance_1e15_S_m2": {"(001)": 0.879, "(110)": 0.923, "(111)": 0.944}}, "PBEsol": {"rho_lambda_1e-16_ohm_m2": 7.74, "mean_speed_1e5_m_s": 4.23, "ballistic_conductance_1e15_S_m2": {"(001)": 0.923, "(110)": 0.973, "(111)": 0.995}}, "LAK": {"rho_lambda_1e-16_ohm_m2": 8.47, "mean_speed_1e5_m_s": 4.27, "ballistic_conductance_1e15_S_m2": {"(001)": 0.844, "(110)": 0.885, "(111)": 0.911}}, "HSE06": {"rho_lambda_1e-16_ohm_m2": 8.7, "mean_speed_1e5_m_s": 4.75, "ballistic_conductance_1e15_S_m2": {"(001)": 0.821, "(110)": 0.86, "(111)": 0.888}}, "r²SCAN with spin–orbit coupling": {"rho_lambda_1e-16_ohm_m2": 9.25, "mean_speed_1e5_m_s": 3.72, "ballistic_conductance_1e15_S_m2": {"(001)": 0.761, "(110)": 0.813, "(111)": 0.839}}}, "at_0_K": {"Hall_coefficient_1e-10_m3_C": {"r²SCAN": {"equal_mean_free_paths": 0.355, "equal_relaxation_times": -0.338}}, "largest_change_of_a_component_with_finer_meshes_and_sheets_in_r²SCAN": {"equal_mean_free_paths": {"1e-10_m3_C": 0.012, "percent_of_the_largest_component": 3.5}, "equal_relaxation_times": {"1e-10_m3_C": 0.002, "percent_of_the_largest_component": 0.7}}}, "copper_calculated_likewise": {"Hall_coefficient_at_295_K_1e-10_m3_C": {"with_the_phonons'_scattering": {"r²SCAN": -0.399, "PBEsol": -0.389, "RPBE": -0.477}, "equal_mean_free_paths": {"r²SCAN": -0.357, "PBEsol": -0.358, "LAK": -0.35, "HSE06": -0.375}, "equal_relaxation_times": {"r²SCAN": -0.452, "PBEsol": -0.453, "LAK": -0.444, "HSE06": -0.472}}, "transverse_magnetoresistance_at_100_T_nm_percent": {"r²SCAN": 0.027, "PBEsol": 0.027, "LAK": 0.027, "HSE06": 0.028}}, "structure_in_r²SCAN": {"conventional_cell": {"lengths_A": [4.9694, 4.9694, 4.9694], "angles_deg": [90.0, 90.0, 90.0]}, "primitive_vectors_A": [[4.9694, 0.0, 0.0], [0.0, 4.9694, 0.0], [0.0, 0.0, 4.9694]], "fractional_sites": [["Mo", 0.25, 0.0, 0.5], ["Mo", 0.75, 0.0, 0.5], ["Mo", 0.5, 0.25, 0.0], ["Mo", 0.5, 0.75, 0.0], ["Mo", 0.0, 0.5, 0.25], ["Mo", 0.0, 0.5, 0.75], ["Os", 0.0, 0.0, 0.0], ["Os", 0.5, 0.5, 0.5]]}, "notes_on_the_results": {"doubts": ["In HSE06 the program warned of a possible lower state, with a gap or unpaired spins, though true metals can get that warning too. None was searched for.", "The mean Hall coefficient's sign depends on the scattering: r²SCAN's for equal paths is the opposite of that for equal times, and so may be wrong.", "In r²SCAN its bands' parts of the mean Hall coefficient for equal paths nearly cancel, so unequal scattering could change even its sign."]}, "run_times": ["r²SCAN relaxation of the crystal, with a search for lower electronic states, in our DFT code (8 atoms): 59 s on 32 vCPUs (AMD EPYC 9755).", "r²SCAN Fermi sheets at 295 K, with their orbits in a magnetic field, in our DFT code, in which at least one calculation stopped for want of memory: 44 s on 16 vCPUs (AMD EPYC 9755).", "r²SCAN Fermi sheets at 295 K, with their orbits in a magnetic field, in our DFT code (8 atoms): 249 s on 16 vCPUs (Intel Xeon).", "r²SCAN Fermi sheets at 0 K, with their orbits in a magnetic field, in our DFT code, 2 runs (8 atoms): 28 to 121 s each on 16 vCPUs (AMD EPYC, Intel Xeon).", "PBEsol Fermi sheets at 295 K, with their orbits in a magnetic field, in our DFT code, in which at least one calculation stopped for want of memory: 50 s on 16 vCPUs (AMD EPYC).", "PBEsol Fermi sheets at 295 K, with their orbits in a magnetic field, in our DFT code (8 atoms): 92 s on 16 vCPUs (Intel Xeon).", "LAK Fermi sheets at 295 K, with their orbits in a magnetic field, in our DFT code, in which at least one calculation stopped for want of memory: 79 s on 16 vCPUs (Intel Xeon).", "LAK Fermi sheets at 295 K, with their orbits in a magnetic field, in our DFT code (8 atoms): 114 s on 16 vCPUs (Intel Xeon).", "HSE06 Fermi sheets at 295 K, with their orbits in a magnetic field, in our DFT code, in which at least one calculation stopped for want of memory: 96 s on 16 vCPUs (Intel Xeon).", "HSE06 Fermi sheets at 295 K, with their orbits in a magnetic field, in our DFT code (8 atoms): 183 s on 16 vCPUs (Intel Xeon).", "r²SCAN with spin–orbit coupling Fermi sheets at 295 K, with their orbits in a magnetic field, in our DFT code, in which at least one calculation stopped for want of memory: 202 s on 16 vCPUs (AMD EPYC 9755).", "r²SCAN with spin–orbit coupling Fermi sheets at 295 K, with their orbits in a magnetic field, in our DFT code (8 atoms): 44 s on 16 vCPUs (AMD EPYC 9R45).", "r²SCAN Fermi sheets at 295 K, for the sum over their triangles, in our DFT code, in which at least one calculation stopped for want of memory: 105 s on 16 vCPUs (AMD EPYC 9755).", "r²SCAN Fermi sheets at 295 K, for the sum over their triangles, in our DFT code (8 atoms): 165 s on 32 vCPUs (AMD EPYC).", "PBEsol Fermi sheets at 295 K, for the sum over their triangles, in our DFT code, in which at least one calculation stopped for want of memory: 70 s on 16 vCPUs (AMD EPYC).", "PBEsol Fermi sheets at 295 K, for the sum over their triangles, in our DFT code (8 atoms): 61 s on 32 vCPUs (AMD EPYC).", "LAK Fermi sheets at 295 K, for the sum over their triangles, in our DFT code, in which at least one calculation stopped for want of memory, 2 runs: 47 to 57 s each on 16 vCPUs (AMD EPYC).", "LAK Fermi sheets at 295 K, for the sum over their triangles, in our DFT code, 2 runs (8 atoms): 94 to 431 s each on 32 vCPUs (Intel Xeon).", "HSE06 Fermi sheets at 295 K, for the sum over their triangles, in our DFT code, in which at least one calculation stopped for want of memory, 2 runs: 45 to 48 s each on 16 vCPUs (AMD EPYC).", "HSE06 Fermi sheets at 295 K, for the sum over their triangles, in our DFT code, 2 runs (8 atoms): 208 to 630 s each on 32 vCPUs (AMD EPYC, Intel Xeon).", "r²SCAN with spin–orbit coupling Fermi sheets at 295 K, for the sum over their triangles, in our DFT code, in which at least one calculation stopped for want of memory, 2 runs: 31 to 88 s each on 16 vCPUs (AMD EPYC, Intel Xeon).", "r²SCAN with spin–orbit coupling Fermi sheets at 295 K, for the sum over their triangles, in our DFT code, 2 runs (8 atoms): 152 to 743 s each on 32 vCPUs (Intel Xeon)."]}